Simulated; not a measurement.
{"formula": "La2Au3Zn4In", "space_group": "P-4m2", "property": "Mössbauer parameters", "of": {"nucleus": "197Au"}, "method": {"name": "r²SCAN", "program": "dft", "known_error": "Those of linear gold(I) were 11 to 38% too small, and those of square-planar gold(III) up to 1.9 mm/s off, most of all where the measured one is near zero."}, "notes": ["Spin–orbit coupling is left out, which can move the gradients at and beside Au and In. In our tests it moved some heavy elements' by next to nothing, and Bi's in Bi₂Se₃ by over half.", "The line was fitted to shifts from −1.47 to +2.45 mm/s, so one outside that range may be further off."], "structure": {"cell": {"a": 4.352, "c": 11.136}, "sites": [["La", "2g", 0, 0.5, 0.2579], ["Au", "1a", 0, 0, 0], ["Au", "2g", 0, 0.5, 0.6307], ["Zn", "1c", 0.5, 0.5, 0.5], ["Zn", "1d", 0, 0, 0.5], ["Zn", "2g", 0, 0.5, 0.8595], ["In", "1b", 0.5, 0.5, 0]], "relaxed_in": "r²SCAN", "starting_structure": "a calculated one from the Alexandria database"}, "values": {"sites": {"Au1": {"isomer_shift_mm_per_s": null, "quadrupole_splitting_mm_per_s": -0.91, "Vzz_1e21_V_per_m2": -8.6, "asymmetry": 0, "Vzz_axis": "along c"}, "Au2": {"isomer_shift_mm_per_s": null, "quadrupole_splitting_mm_per_s": -0.72, "Vzz_1e21_V_per_m2": -6.68, "asymmetry": 0.36, "Vzz_axis": "along c (towards a neighbouring Zn)"}}}, "ground_state": {"method": "r²SCAN", "program": "dft", "energy_above_hull_meV_per_atom": 15, "magnetic_order": "none"}, "notes_on_the_results": {"notes": ["The parameters are for atoms at rest. Velocities are for the γ ray of 77.3 keV. The splitting has the sign of eQVzz, for the ground level's tabulated quadrupole moment Q of +547 mb (Stone, IAEA, INDC(NDS)-0833, 2021). A site's number counts its element's sites in the structure's order.", "At Au1 the isomer shift comes out as +3.24 mm/s.", "At Au2 the isomer shift comes out as +5.15 mm/s.", "By Löwdin's projections in the DFT code, Au1's d orbitals hold 9.69 electrons, and dxy + dx²−y² − (dxz + dyz)/2 − dz² is 0.00, with z along the axis of Vzz; Au2's d orbitals hold 9.69 electrons, and dxy + dx²−y² − (dxz + dyz)/2 − dz² is −0.01, with z along the axis of Vzz. These counts move charge from anions to cations, so they compare only between sites with like neighbours, and to about 0.03 electron. A positive imbalance makes Vzz more positive, but uneven p orbitals, which aren't counted, often outweigh it.", "The isomer shift is against a source in Pt, from the density at the nucleus by a straight line that is fitted to the measured shifts of 12 sites. It misses those by nearly a fifth of their range, so the shift isn't given as a value."]}, "run_times": {"this_property": ["r²SCAN single point with electric field gradients (10 atoms, 1,960 k-points): 4.1 min on 4 vCPUs (Intel Xeon).", "r²SCAN single point with electric field gradients on a coarser k-mesh as a check (10 atoms, 968 k-points): 2.4 min on 4 vCPUs (Intel Xeon).", "r²SCAN single point (10 atoms, 384 k-points): 29 s on 4 vCPUs (AMD EPYC).", "Together these used 28 vCPU-minutes."]}}